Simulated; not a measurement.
{"formula": "CsLaMgBr6", "space_group": "P-31c", "property": "relaxed structure and formation energy", "method": {"name": "r²SCAN+rVV10", "program": "dft"}, "notes": ["A learned potential took the relaxation's first steps, and DFT finished it. No distortion of lower symmetry was looked for, except any that an order of spins or orbitals brings, so the crystal may be unstable against one.", "The hull is built from a list of measured and predicted phases of these elements, in the same method. Most of those were relaxed by a learned potential and then loosely by DFT, which in a few left the potential's cell as it was.", "Our list of phases has no other structure of this formula, so none was compared.", "The gap of a halide in r²SCAN+rVV10 is typically 25 to 35% too narrow, by our tests."], "structure": {"cell": {"a": 7.308, "c": 15.62}, "sites": [["Cs", "2b", 0, 0, 0], ["La", "2c", "1/3", "2/3", 0.25], ["Mg", "2d", "2/3", "1/3", 0.25], ["Br", "12i", 0.0265, 0.3845, 0.6473]], "relaxed_in": "r²SCAN+rVV10", "before_relaxation": {"source": "a calculated one from the Alexandria database", "space_group": "P-31c", "cell": {"a": 7.411, "c": 16.183}, "sites": [["Cs", "2b", 0, 0, 0], ["La", "2c", "1/3", "2/3", 0.25], ["Mg", "2d", "2/3", "1/3", 0.25], ["Br", "12i", 0.0242, 0.3865, 0.6501]]}}, "values": {"formation_energy_eV_per_atom": -1.994, "energy_above_hull_meV_per_atom": 88, "cohesive_energy_eV_per_atom": 3.74, "band_gap_eV": 4.56, "gap_is_direct": true, "least_direct_gap_eV": 4.56, "density_g_per_cm3": 3.56, "volume_Å3_per_atom": 40.14, "magnetic_order": "none", "dimensions_of_bonding": 3, "is_polar": false, "nearest_neighbours_Å": {"Mg–Br": 2.69, "La–Br": 2.94, "Cs–Br": 3.56}, "neighbours": {"Cs": "6 Br at 3.56 Å [CsBr₆ octahedron, angles 83 to 97°]", "La": "6 Br at 2.94 Å [LaBr₆ octahedron, angles 78 to 97°]", "Mg": "6 Br at 2.69 Å [MgBr₆ octahedron, angles 88 to 97°]", "Br": "1 Mg at 2.69 Å, 1 La at 2.94 Å and 1 Cs at 3.56 Å"}, "lowest_mixture_of_other_formulas": [{"formula": "CsMgBr3", "space_group": "P6_3/mmc", "share_of_atoms": 0.556, "formation_energy_eV_per_atom": -1.908, "structure_is_from": "the Materials Project"}, {"formula": "LaBr3", "space_group": "P6_3/m", "share_of_atoms": 0.444, "formation_energy_eV_per_atom": -2.301, "structure_is_from": "the Materials Project"}], "energy_above_that_mixture_meV_per_atom": 88}, "notes_on_the_results": {"notes": ["Through its 6 Br, La shares edges with 3 Mg. Through its 6 Br, Mg shares edges with 3 La. That count leaves out Cs.", "The formation energy is relative to bcc Cs, double hcp La, hcp Mg and solid Br₂.", "No moments survive from a start with parallel spins.", "The band gap is direct, at M. The conduction bands are as low at Γ, to within 0.01 eV."], "on_the_method": {"known_error": "On compounds with a large volume per atom in our tests, it missed measured formation enthalpies by 0.06 eV per atom and volumes by 1.7% on average. Its competing phases and elements may have used any of our builds. Put on one zero, their energies agreed within 0.13 meV per atom in nine of ten, but about one magnetic run in fifty ended in another state."}}, "run_times": {"relaxation_and_ground_state": ["The learned potential PET-MAD, first guess at the structure, which DFT may not use (18 atoms): 23 s on 4 vCPUs (Intel Xeon).", "r²SCAN+rVV10 single point (18 atoms, 18 k-points, spin-polarised): 16 s on 4 vCPUs (AMD EPYC).", "r²SCAN+rVV10 relaxation, 2 runs (18 atoms): 10 s (75 k-points, 2 steps) and 54 s (18 k-points, 8 steps) on 16 vCPUs (Intel Xeon).", "r²SCAN+rVV10 single point with band energies, 2 runs (18 atoms, 32 k-points): 11 s (bands at 9 k-points) and 18 s (bands at 28 k-points) on 16 vCPUs (Intel Xeon).", "Together these used 27 vCPU-minutes."]}}